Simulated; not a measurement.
{"formula": "Li5TaO5", "space_group": "C2/m", "property": "surface energy and band edges", "of": {"face": "(0 0 1)", "termination": "half a plane of Li, with Li at 0.84 Å and O at 1.00 Å beneath it as cut"}, "method": {"name": "r²SCAN on a slab, with HSE06 for the band edges that are marked so", "program": "dft", "known_error": "In our tests on ten faces, ionisation energies were on average 0.4 eV off in HSE06 and 0.8 in r²SCAN, and up to 1.1 and 1.7 too low (MgO), and seven faces' affinities 0.3 and 0.4 eV off on average, and up to 0.9 and 1.2; the surface energy is untested."}, "notes": ["The band edges are the crystal's own, and leave out the face's states in the gap.", "The cut leaves half of one plane on each side, and a face that ends in a whole plane can have very different values.", "The cut breaks 20.6 Li–O (1.95 to 2.11 Å) bonds per nm², for the two new faces together.", "The slab is bare and stoichiometric. A learned potential (PET-OMat) chose its cut and starting positions, from which r²SCAN relaxed it, with its middle held. A reconstruction may have been missed.", "The values leave out spin–orbit coupling.", "The remaining notes are on the crystal's structure and ground state.", "In a wide-gap oxide of Ti, V, Nb, Ta, Mo or W, the gap in r²SCAN is typically 0 to 15% below the measured edge of absorption, by our tests."], "caution": "The crystal's structure or ground state is in some doubt; see the notes after the results.", "values": {"surface_energy_J_per_m2": 0.79, "ionisation_energy_eV": 4.49, "electron_affinity_eV": 0.16, "ionisation_energy_hse06_eV": 5.21, "electron_affinity_hse06_eV": -0.19, "filled_surface_states_above_valence_top_eV": 0.14, "tensile_surface_stress_averaged_over_directions_N_per_m": 0.2, "outer_atoms_move_out_from_slab_middle_A": {"Li": -0.22}}, "structure": {"cell": {"a": 9.709, "b": 3.993, "c": 5.794, "beta": 108.64}, "sites": [["Li", "2a", 0, 0, 0], ["Li", "4i", 0.2856, 0, 0.1535], ["Li", "4i", 0.3081, 0, 0.6393], ["Ta", "2c", 0, 0, 0.5], ["O", "2d", 0, 0.5, 0.5], ["O", "4i", 0.1459, 0, 0.3265], ["O", "4i", 0.1569, 0, 0.8177]], "relaxed_in": "r²SCAN", "starting_structure": "a calculated one from the Materials Project", "slab": {"atoms": 66, "thickness_A": 16.5, "surface_cell": {"a": 5.25, "b": 7.71, "gamma": 106.7}}}, "ground_state": {"method": "r²SCAN", "program": "dft", "energy_above_hull_meV_per_atom": 4, "magnetic_order": "none"}, "notes_on_the_results": {"notes": ["The remaining notes are on the crystal's structure and ground state.", "Learned potentials relaxed some other structures of this formula and put them higher, and DFT didn't calculate them, so one may still be lower."]}, "run_times": {"this_property": ["The learned potential PET-OMat, first guess at the structure, which DFT may not use (11 atoms): 9 s on 4 vCPUs (AMD EPYC).", "The learned potential PET-OMat, screening and relaxations of candidate slabs, 3 runs (at most 128 atoms): from 1.7 min (1 face) to 8.6 min (15 faces) on 16 vCPUs (AMD EPYC), summing to 13 min.", "r²SCAN relaxation in a fixed cell, 6 runs (cell with vacuum): from 15 s (44 atoms, 12 k-points, 5 steps) to 46 s (110 atoms, 6 k-points, 11 steps) on 16 vCPUs (AMD EPYC), summing to 2.5 min.", "r²SCAN single point, 8 runs (cell with vacuum): from 9 s (44 atoms, 12 k-points) to 35 s (110 atoms, 12 k-points) on 16 vCPUs (AMD EPYC), summing to 2.2 min.", "r²SCAN single point, 4 runs: from 10 s (11 atoms, 156 k-points) to 18 s (44 atoms, 6 k-points, cell with vacuum) on 4 vCPUs (AMD EPYC), summing to 52 s.", "r²SCAN single point with band energies, 3 runs (12 k-points, cell with vacuum): from 31 s (66 atoms, bands at 29 k-points) to 70 s (110 atoms, bands at 20 k-points) on 16 vCPUs (AMD EPYC), summing to 2.5 min.", "r²SCAN single point with band energies, 2 runs (11 atoms, bands at 1 k-point): 5 s (50 k-points) and 5 s (72 k-points) on 4 vCPUs (AMD EPYC).", "HSE06 single point with band energies (11 atoms, 50 k-points, bands at 5 k-points): 11 s on 16 vCPUs (AMD EPYC).", "HSE06 single point, 3 runs (cell with vacuum): from 3.9 min (44 atoms, 6 k-points) to 11 min (66 atoms, 4 k-points) on 16 vCPUs (AMD EPYC), summing to 22 min.", "Together these used 11 vCPU-hours.", "These runs were for 3 cuts of its faces together."]}}